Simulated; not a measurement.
{"formula": "GaMo4S8", "space_group": "R3m", "property": "band gap and magnetic moments under pressure", "method": {"name": "r²SCAN, from cells of slightly less and more volume with the shape and atoms relaxed, at 0 K", "program": "dft", "known_error": "In our tests of r²SCAN on nine mostly stiff crystals without moments, the gap's dE/d ln V was on average 1.0 eV from the measured one and its dE/dP 7 meV per GPa, though a soft crystal's error per GPa can be many times that, and those tests say nothing of a magnet's slopes."}, "notes": ["The remaining notes are on the crystal's structure and ground state.", "r²SCAN can choose the wrong magnetic order, or give one to a crystal that really has none."], "caution": "Some of these results are doubtful; see the notes after them.", "values": {"gap_slope_with_pressure_meV_per_GPa": -15.4, "gap_slope_with_log_volume_eV": 1.5, "least_direct_gap_slope_with_log_volume_eV": 0.98, "log_moment_slope_with_log_volume": 0.48, "hydrostatic_bulk_modulus_GPa": 97.4}, "structure": {"cell": {"a": 6.962, "c": 16.763}, "sites": [["Ga", "3a", 0, 0, 0], ["Mo", "3a", 0, 0, 0.4031], ["Mo", "9b", 0.1959, 0.8041, 0.2012], ["S", "3a", 0, 0, 0.1365], ["S", "3a", 0, 0, 0.6323], ["S", "9b", 0.1793, 0.8207, 0.4583], ["S", "9b", 0.1803, 0.8197, 0.9572]], "relaxed_in": "r²SCAN", "starting_structure": "a calculated one from the Materials Project"}, "ground_state": {"method": "r²SCAN", "program": "dft", "energy_above_hull_meV_per_atom": 0, "band_gap_eV": 0.32, "magnetic_order": "ferromagnetic", "kind_of_order_is_decided_in_this_method": false}, "notes_on_the_results": {"notes": ["With 1% less and more volume (steps of 0.01 in ln V), and the shape and atoms relaxed, in the same magnetic order, the pressure changes by +1.00 and −0.95 GPa, which is a bulk modulus of 97.4 GPa. Each 1% of volume changes a by 0.33% and c by 0.34%.", "The r²SCAN gap changes by −15 meV when squeezed and by +15 meV when stretched, so dE/d ln V is 1.50 eV and dE/dP is −15.4 meV per GPa.", "The least direct gap changes by −10 meV when squeezed and by +10 meV when stretched, so its dE/d ln V is 0.98 eV and its dE/dP is −10.1 meV per GPa.", "The integral of the spin density's size, which is 0.10 μB per atom, changes by −0.48% when squeezed and by +0.48% when stretched, so d ln m/d ln V is 0.48. The net moment doesn't change.", "A slope of under 1 eV in the volume is within the method's error, so even its sign is unsure.", "The remaining notes are on the crystal's structure and ground state.", "The magnetic order is undecided, since the lowest states are too close to rank with confidence.", "The gap depends on the order: in r²SCAN and on the same k-points, another state, with opposed spins and no net moment, has a gap that is 0.11 eV wider.", "In r²SCAN, a gap as narrow as this crystal's is often half the real one, or less."]}, "run_times": {"this_property": ["r²SCAN relaxation in a fixed cell, 5 runs (13 atoms, 243 k-points, spin-polarised): from 13 s (1 step) to 50 s (6 steps) on 16 vCPUs (AMD EPYC), summing to 2.7 min.", "r²SCAN single point with band energies, 3 runs (13 atoms, 243 k-points, bands at 30 k-points, spin-polarised): 16 to 24 s each on 16 vCPUs (AMD EPYC), summing to 58 s.", "Together these used 59 vCPU-minutes."]}}